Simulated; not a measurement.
{"formula": "FePdAu", "space_group": "I4mm", "property": "plasma frequency and Fermi velocity", "method": {"name": "r²SCAN", "program": "The DFT code and BoltzTraP2 26.3.1", "known_error": "In our tests on 28 metals, its plasma frequencies missed the measured ones by 13% in the median and were mostly too high, most of all in the magnets Fe and FeSn, at 1.7 and 2.6 times the measured."}, "notes": ["BoltzTraP2 interpolated the bands from 387 irreducible k-points. The sums over the Fermi surface are at 300 K, without spin–orbit coupling. The plasma frequency is Drude's, unscreened. All electrons are taken to have one mean free path λ, which isn't calculated. Correlations that make electrons heavier are left out.", "These are the figures of the magnetic order that is given, and can change much with that order.", "The remaining notes are on the crystal's structure and ground state.", "r²SCAN puts the magnetic metals Cr, Fe and Co too low in energy beside many of their compounds, so one that has been made can seem unstable, most of all where that element is among its competing phases.", "r²SCAN can give a metal moments that are too large, or that the real one lacks, and can choose the wrong order."], "caution": "The crystal's structure or ground state is in some doubt; see the notes after the results.", "structure": {"cell": {"a": 2.796, "c": 11.52}, "sites": [["Fe", "2a", 0, 0, 0], ["Pd", "2a", 0, 0, 0.349], ["Au", "2a", 0, 0, 0.665]], "relaxed_in": "r²SCAN", "starting_structure": "a calculated one from the Alexandria database"}, "values": {"plasma_frequency_eV": 6.43, "rms_fermi_velocity_1e5_m_per_s": 5.68, "resistivity_times_mean_free_path_1e-16_ohm_m2": 8.81, "lowest_plasma_frequency_eV": 6.25, "highest_plasma_frequency_eV": 6.53, "resistivity_times_mean_free_path_along_best_axis_1e-16_ohm_m2": 8.01, "resistivity_times_mean_free_path_along_worst_axis_1e-16_ohm_m2": 11.0, "spin_polarisation_of_current_percent": 54}, "ground_state": {"method": "r²SCAN", "program": "dft", "energy_above_hull_meV_per_atom": 44, "magnetic_order": "ferromagnetic", "kind_of_order_is_decided_in_this_method": false}, "notes_on_the_results": {"notes": ["The plasma frequency is 6.53 eV in the ab plane and 6.25 along c, with a root mean square of 6.43.", "The resistivity times λ is 8.01 × 10⁻¹⁶ Ω m² in the ab plane and 11.0 along c, with a harmonic mean of 8.81.", "The mean plasma frequency is 5.64 eV for the majority spin and 3.09 eV for the minority spin, which add in squares. In these sums the two spins have 0.13 and 0.61 states per eV and atom, with root-mean-square velocities of 12.0 and 3.00 × 10⁵ m/s. With one relaxation time, the current's spin polarisation is 54%, in favour of the majority spin.", "The remaining notes are on the crystal's structure and ground state.", "The magnetic order is undecided, since the lowest states are too close to rank with confidence."]}, "run_times": {"this_property": ["r²SCAN single point with band energies, 3 runs (3 atoms, 4,608 k-points, spin-polarised): from 37 s (bands at 157 k-points) to 52 s (bands at 320 k-points) on 4 vCPUs (AMD EPYC), summing to 2.3 min.", "BoltzTraP2, band interpolation and Boltzmann transport, 2 runs (3 atoms, 9 bands): 27 s (157 irreducible k-points) and 35 s (387 irreducible k-points) on 4 vCPUs (AMD EPYC).", "Together these used 13 vCPU-minutes."]}}